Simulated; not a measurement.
{"formula": "BaZrO3", "space_group": "Pm-3m", "property": "an insulator's gap by self-consistent GW, the same whatever the starting functional", "method": {"name": "QSGW, starting from the crystal as relaxed in r²SCAN", "program": "VASP 6.6.1; our DFT code", "as_run": ["QSGW, by VASP on top of our DFT code's G₀W₀, on the structure that r²SCAN relaxed in our DFT code, without spin–orbit coupling or phonons. Starting from HSE06, the levels and orbitals are iterated in both G and the screening."], "by_quantity": ["band gap, least direct gap: QSGW"], "in_general": "Quasiparticle self-consistent GW iterates the levels and orbitals until they reproduce themselves, so it doesn't depend on the starting functional. Its screening lacks the attraction between electrons and holes and is too weak, so its gaps were 0.55 eV wider than measured ones on average over 154 crystals (Großmann and colleagues, 2025). Spin–orbit coupling and phonons, which both narrow gaps, are left out. Our DFT code calculates the first step and VASP the further cycles. Our own scripts extrapolate the first step in plane waves and k-points, add the cycles' change, corrected for their coarse mesh, and interpolate onto denser bands."}, "notes": ["QSGW, by VASP on top of our DFT code's G₀W₀, on the structure that r²SCAN relaxed in our DFT code, without spin–orbit coupling or phonons. Starting from HSE06, the levels and orbitals are iterated in both G and the screening."], "structure": {"cell": {"a": 4.205}, "sites": [["Ba", "1a", 0, 0, 0], ["Zr", "1b", 0.5, 0.5, 0.5], ["O", "3c", 0, 0.5, 0.5]], "relaxed_in": "r²SCAN", "starting_structure": "a measured one from the Crystallography Open Database"}, "values": {"band_gap_by_QSGW_in_eV": 6.41, "least_direct_gap_by_QSGW_in_eV": 6.77}, "notes_on_the_results": {"notes": ["Band gap by QSGW: 6.41 eV, indirect, from R to Γ. The least direct gap is 6.77 eV, at Γ.", "Between the two edge states HSE06 gives a gap of 4.69 eV, one step of GW from it gives 5.55 and QSGW gives 6.41."], "on_the_method": {"caveats": ["The numerical error is about ±0.12 eV, its largest part from the cycles' basis."], "uncertainty_of_the_calculation": {"band gap": "0.12 eV"}}}, "run_times": {"this_calculation": ["Our DFT code, G₀W₀@HSE06 quasiparticle energies with their ground state, 2 runs (5 atoms, 189 bands, 100 eV screening cutoff): 34 s (32 k-points) and 2.6 min (128 k-points) on 4 vCPUs (Intel Xeon).", "Our DFT code, G₀W₀@r²SCAN quasiparticle energies with their ground state, 4 runs (5 atoms, 2×2×2 k-mesh): from 4 s (189 bands, 100 eV screening cutoff) to 6.0 min (1,371 bands, 400 eV screening cutoff) on 4 vCPUs (Intel Xeon), summing to 7.5 min.", "Our DFT code, r²SCAN single point with band energies (5 atoms, 128 k-points, bands at 10 k-points): 1 s on 4 vCPUs (Intel Xeon)."]}}